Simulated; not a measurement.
{"formula": "Cs3KSb2O5", "space_group": "Cm", "property": "effective masses", "method": {"name": "r²SCAN+rVV10 without spin–orbit coupling or phonons, as the bare bands' conductivity masses, averaged over each edge's carriers at 300 K", "program": "The DFT code and BoltzTraP2 26.3.1", "known_error": "In our tests against HSE06 with spin–orbit coupling, r²SCAN's mean masses were 8% off for the electrons of 12 semiconductors and 13% off for the holes of nine, which were mostly too light."}, "notes": ["A carrier's mass is the harmonic mean over directions.", "The distance to the next band is the least at one k-point, among the states within 0.1 eV of the edge.", "The remaining notes are on the crystal's structure and ground state.", "The gap in r²SCAN+rVV10 is typically 20 to 30% too narrow, by our tests."], "values": {"electron_mass_mₑ": 1.0, "electron_masses_by_direction_mₑ": {"at 9° from the normal to the bc plane": 0.58, "along b": 1.0, "at 9° from c": 5.2}, "electron_density_of_states_mass_mₑ": 1.3, "effective_density_of_conduction_states_at_300_K_per_cm3": 3.6e+19, "conduction_bottom_at": "Γ", "distance_to_the_next_conduction_band_eV": 0.18, "hole_mass_mₑ": 2.2, "hole_masses_by_direction_mₑ": {"at 20° from a": 1.3, "along b": 3.3, "at 20° from the normal to the ab plane": 3.4}, "hole_density_of_states_mass_mₑ": 2.1, "effective_density_of_valence_states_at_300_K_per_cm3": 7.5e+19, "valence_top_at": "Γ", "distance_to_the_next_valence_band_eV": 0.55}, "structure": {"cell": {"a": 10.647, "b": 6.636, "c": 7.881, "beta": 96.17}, "sites": [["Cs", "2a", 0, 0, 0], ["Cs", "2a", 0.3321, 0, 0.3426], ["Cs", "2a", 0.6637, 0, 0.6616], ["K", "2a", 0.9963, 0, 0.5003], ["Sb", "2a", 0.3536, 0, 0.8258], ["Sb", "2a", 0.6483, 0, 0.1843], ["O", "2a", 0.512, 0, 0.9888], ["O", "4b", 0.0923, 0.2767, 0.3092], ["O", "4b", 0.3964, 0.2228, 0.69]], "relaxed_in": "r²SCAN+rVV10", "starting_structure": "a calculated one from the Open Quantum Materials Database"}, "ground_state": {"method": "r²SCAN+rVV10", "program": "dft", "energy_above_hull_meV_per_atom": 19, "magnetic_order": "none"}, "run_times": {"this_property": ["r²SCAN+rVV10 single point with band energies, 5 runs (11 atoms, 36 k-points): from 7 s (bands at 57 k-points) to 32 s (bands at 320 k-points) on 16 vCPUs, summing to 1.9 min.", "BoltzTraP2, band interpolation and Boltzmann transport (11 atoms, 4 bands, 571 irreducible k-points): 5 s on 4 vCPUs (Intel Xeon).", "Together these used 30 vCPU-minutes."]}}